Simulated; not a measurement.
{"property": "core-level binding energies and their shifts (XPS)", "surface": "α-cristobalite SiO₂(101) with 2.4 OSiMe₃ and 2.4 OH per nm²", "species": "BH3 (borane), after a reaction on the surface. It has become CH6B (with CH3 from the slab, bonded to the surface's Si). Within the slab 1 Si–C bond opened.", "structure_from": "r²SCAN+rVV10 in our DFT code relaxed it, after a search with a learned potential. That search was for the whole adsorbate and met this product on the way, so other products may lie lower, and the barrier to it wasn't calculated. In that functional it lies at -0.91 eV from the clean slab and the free adsorbate.", "series": ["Core levels of the products of the adsorption of compounds of B on α-cristobalite SiO₂(101) with 2.4 OSiMe₃ and 2.4 OH per nm², changing the ligands", "Core levels of the products of the adsorption of the compounds MH3 on α-cristobalite SiO₂(101) with 2.4 OSiMe₃ and 2.4 OH per nm², changing the central atom M", "Core levels of the products of the adsorption of BH3 on the metals, nitrides and oxides that meet in selective deposition, changing the surface"], "slab": "The slab was cut from the bulk crystal, with two sheets of tetrahedra. Its lowest layers are held at the bulk's places, and their cut bonds are capped with H. Its top was annealed with the learned potential PET-MAD-S 1.6, and r²SCAN+rVV10 then chose among several forms. SiMe₃ took the place of H in half of the silanols. Here its cell has 64 O, 36 Si, 51 H, 12 C and B in all, on 1.63 nm², which makes 0.61 of the added species per nm². The groups are crowded, and this is one of several ways to place them.", "definition": "A binding energy is the energy that takes one electron out of that atom's core shell, with the other electrons relaxed and the nuclei held, as in the main line of an X-ray photoelectron spectrum (XPS). It counts from the clean face's vacuum level, with the substrate's own lines held where they are on the clean face, as spectra are aligned in practice. A measured spectrum counts from the sample's Fermi level, and so lies several eV lower, so it's the distances between the lines here, the substrate's included, that compare with one. A shift is this line less the other, so that a positive one is a higher binding energy. Its initial-state part is the change in the depth of the shell's Kohn–Sham level without a hole, and its final-state part is the rest, which is negative where the hole is better screened. Satellites, multiplets and vibrations are left out.", "method": "Plane-wave PAW DFT in VASP 6.6.1, in r²SCAN, HSE06 and PBEsol, all on that one structure, with a cutoff of 450 eV, real-space projectors, Gaussian smearing of 0.05 eV, the Γ point, and the Coulomb kernel cut off across the vacuum. The PAW files are O, Si_GW, H, C and B. Each energy is the difference of two self-consistent total energies, with and without the hole (ΔSCF). The hole is spherical and has no spin, and the rest of the core is frozen. The runs have no spin. The electron leaves the slab. Our own classical correction turns the thin slab, with a hole in every cell, into a thick solid with one hole. It treats the hole as a charge in a layered dielectric (after Komsa and Pasquarello, Phys. Rev. Lett. 110, 095505, 2013), whose permittivity is the slab's own answer to a field in r²SCAN. With a hole the bands' fillings are held, with few or no empty bands, so VASP's warnings of too few bands and of their order are expected. The energy is minimised until a step gains under 3 meV, or for at most 16 steps (twice, if those still gain over 30), in PBEsol from the ground state's orbitals, and then in each other functional from the last one's. That aims at the state which grows out of the ground state, though where the hole pulls an empty level down, electrons can drift into it. Charges are Bader's, from critic2, and count the hole's own. They're only a rough guide to a shift, since a hole makes its atom's basin swell, and the border between two atoms of one element moves easily. So a species' gain of Bader electrons overstates what the hole draws from the slab, most of all where its atom is bonded to the surface. A bond here is a distance within about 0.4 Å of the sum of two covalent radii.", "scale": "The calculation gives only differences, so each functional is made to match one measured line of each element, which no shift depends on: B 1s at 199.98 eV in BCl3 gas (as given by Beach, 1985); Si 2p3/2 at 107.1 eV in SiH4 gas (our estimate from the 107.3 eV that Ozaki et al., 2016 give for Si 2p, which we take for the doublet's centre); C 1s at 290.84 eV in CH4 gas (as given by Wang and Chong, 2025); O 1s at 539.9 eV in H2O gas (as given by Ozaki et al., 2016).", "known_errors": "Our lab check was on OH, water and small molecules on oxides, half of them on TiO₂. r²SCAN missed 14 measured shifts between two lines of one element in one sample by 0.30 eV on average, or 11% of their mean size (HSE06 by 0.31 eV and PBEsol by 0.29 eV), and by 1.1 at most, and had the right sign in 14 of the 14 of 0.2 eV or more. It missed 4 distances between lines of unlike elements by 0.34 eV on average, or 0.16% (HSE06 by 0.26 eV and PBEsol by 0.53 eV), and by 0.5 at most. That met our own marks. It had no case like this one, with such a species on this sort of substrate, so these values' errors may be larger. On the molecules by which we chose the PAW files, r²SCAN's shifts differed on average from those of all-electron PySCF, whose whole core relaxes, by 0.10 eV for B (3%; 5 molecules; 0.12 eV in the final-state part alone), 0.18 eV for Si (7%; 6 molecules; 0.11 eV in the final-state part alone), 0.05 eV for C (1%; 10 molecules; 0.03 eV in the final-state part alone) and 0.03 eV for O (2%; 8 molecules; 0.05 eV in the final-state part alone). In tests on a few insulators and semiconductors, a line moved by 0.03 eV on average and 0.16 at most with the holes twice as far apart, at the same coverage (21 holes, in PBEsol); by 0.03 eV on average and 0.10 at most with a thicker slab (9 holes, in PBEsol); by 0.01 eV on average and 0.08 at most with a finer k-mesh (15 holes, in PBEsol); by 0.03 eV on average and 0.13 at most with a cutoff of 600 eV and exact projectors (9 holes, in r²SCAN). Between our thin slabs of one compound, the distance of the substrate's own lines from each other varies by up to about 0.4 eV (0.7 in SrTiO₃). No shift of a surface species from a free molecule was checked against measurements, and such a one also has the error of the face's vacuum level. The lines are for this coverage, and include the field of the species in the other cells. In three PBEsol tests outside metals, a quarter of the coverage moved a line by 0.14 to 0.37 eV, or 14 to 27% of the species' change to the vacuum level. A line also depends on its structure: bonds 0.02 Å shorter moved one molecule's Hf 4f by 0.22 eV.", "substrate": {"about": "Its own lines are of a hole on one atom near the clean slab's middle, which is only 7 Å under its outermost atoms, moved by their initial-state shifts to the mean of that element's atoms there.", "binding_energy_eV": {"Si 2p3/2": {"r²SCAN": 107.84, "HSE06": 107.87, "PBEsol": 107.58}, "O 1s": {"r²SCAN": 537.27, "HSE06": 537.23, "PBEsol": 537.22}}, "electronic_permittivity_in_the_slab's_middle_in_r²SCAN": 2.2, "change_of_the_vacuum_level_from_the_clean_face's_in_r²SCAN_eV": -0.05}, "lines": [{"line": "B 1s", "atom": "B1", "which_is": "B in BH3, bonded to 3 H, and to C and Si of the surface", "atoms_like_it_with_itself": 1, "bond_lengths_ang": {"H": [1.21, 1.22, 1.3], "surface C": [1.6], "surface Si": [2.27]}, "height_over_the_clean_face's_outermost_heavy_atom_ang": -1.2, "binding_energy_eV": {"r²SCAN": 194.09, "HSE06": 193.94, "PBEsol": 194.25}, "shifts": [{"from": "free BH3's B bonded to 3 H", "eV": {"r²SCAN": -3.75, "HSE06": -3.75, "PBEsol": -3.94}, "initial-state_part_in_r²SCAN_eV": -1.15, "final-state_part_in_r²SCAN_eV": -2.6}], "in_r²SCAN": {"bader_charge_without_and_with_the_hole_e": [1.78, -0.02], "species'_gain_of_bader_electrons_with_the_hole": 1.0, "correction_for_the_hole's_images_already_included_eV": 2.19}}, {"line": "Si 2p3/2", "atom": "Si2", "which_is": "surface Si bonded to H, O and 2 C, and to B of the species", "atoms_like_it_with_itself": 1, "bond_lengths_ang": {"H": [1.63], "O": [1.67], "C": [1.85, 1.85], "species B": [2.27]}, "height_over_the_clean_face's_outermost_heavy_atom_ang": -1.5, "binding_energy_eV": {"r²SCAN": 106.84, "HSE06": 106.91, "PBEsol": 106.72}, "shifts": [{"from": "the substrate's own line", "eV": {"r²SCAN": -1.01, "HSE06": -0.96, "PBEsol": -0.87}, "initial-state_part_in_r²SCAN_eV": -0.55, "final-state_part_in_r²SCAN_eV": -0.46}], "in_r²SCAN": {"bader_charge_without_and_with_the_hole_e": [2.87, 2.09], "correction_for_the_hole's_images_already_included_eV": 2.18}}, {"line": "C 1s", "atom": "C3", "which_is": "surface C bonded to 3 H, and to B of the species", "atoms_like_it_with_itself": 1, "bond_lengths_ang": {"H": [1.09, 1.09, 1.09], "species B": [1.6]}, "height_over_the_clean_face's_outermost_heavy_atom_ang": -0.5, "binding_energy_eV": {"r²SCAN": 288.93, "HSE06": 288.93, "PBEsol": 288.93}, "in_r²SCAN": {"bader_charge_without_and_with_the_hole_e": [-0.57, -1.32], "correction_for_the_hole's_images_already_included_eV": 2.23}}], "agreement_of_the_functionals": {"shifts_whose_sign_they_agree_on": 2, "shifts_whose_sign_they_disagree_on": 0, "their_mean_span": "0.16 eV, or 7% of the shifts' mean size"}, "clean_face's_top_atoms'_binding_energies_in_r²SCAN_eV": ["C bonded to 3 H and Si, 0.0 Å deep: 289.00", "Si bonded to O and 3 C, 1.4 Å deep: 105.70", "Si bonded to 4 O, 4.9 Å deep: 107.86", "C bonded to 3 H and Si, 0.8 Å deep: 288.84", "C bonded to 3 H and Si, 1.9 Å deep: 288.60", "Si bonded to 4 O, 4.3 Å deep: 107.73"], "structure": {"about": "In Å, with z along the outward normal. The atoms with lines are numbered, and the rest of the species and the slab's nearest atoms follow.", "cell_ang": [[12.857, 0.0, 0.0], [-2.052, 12.692, 0.0], [0.0, 0.0, 23.0]], "atoms": ["B1 0.00 0.00 0.00", "Si2 -2.19 -0.48 -0.32", "C3 1.13 -0.90 0.68", "H -0.79 0.49 0.79", "H -0.66 -0.80 -0.78", "H 0.31 0.86 -0.79", "H 1.74 -1.44 -0.05", "H 1.81 -0.25 1.24", "H 0.74 -1.63 1.39", "O -2.75 -1.50 -1.52", "H 1.85 0.85 -1.62", "C -2.76 1.24 -0.72", "C -2.70 -1.21 1.30", "H -0.60 -2.92 0.03", "H -2.95 -0.42 2.01", "H -2.02 1.75 -1.34", "H -2.88 1.83 0.19", "H -3.57 -1.86 1.17", "H -3.70 1.22 -1.27", "H -1.89 -1.80 1.74", "O -1.26 -0.36 -3.24", "O 2.63 0.89 -2.19", "Si -2.60 -1.24 -3.11", "H -4.93 0.27 0.73", "O -0.25 2.04 -3.66", "C -1.12 -3.87 -0.11", "H -1.71 -3.81 -1.01", "H 1.89 -4.00 1.06", "H 3.83 0.92 0.19", "Si -0.33 0.52 -4.21"]}, "run_times": ["the ground state of a slab in VASP, in PBEsol and then r²SCAN and then HSE06, with its answer to a field (164 atoms): 1,504 s on 16 vCPUs (AMD EPYC).", "a core hole of a slab in VASP, in PBEsol and then r²SCAN and then HSE06, 3 runs (164 atoms): 653 to 1,107 s each on 16 vCPUs (AMD EPYC, Intel Xeon)."]}